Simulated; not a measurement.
{"formula": "ZnIn2SnSb4", "space_group": "I-42m", "property": "surface energy and band edges", "of": {"face": "(0 0 1)", "termination": "half a plane of In, with 2 Sb at 1.67 Å beneath it as cut"}, "method": {"name": "r²SCAN+rVV10 on a slab, with HSE06 for the band edges that are marked so", "program": "dft", "known_error": "In our tests on ten faces, ionisation energies were on average 0.4 eV off in HSE06 and 0.8 in r²SCAN, and up to 1.1 and 1.7 too low (MgO), and seven faces' affinities 0.3 and 0.4 eV off on average, and up to 0.9 and 1.2; the surface energy is untested."}, "notes": ["The cut leaves half of one plane on each side, and a face that ends in a whole plane can have very different values.", "The cut breaks 9.8 In–Sb (2.81 Å) bonds per nm², for the two new faces together.", "The slab is bare and stoichiometric. A learned potential (PET-OMat) chose its cut and starting positions, from which r²SCAN+rVV10 relaxed it, with its middle held. A reconstruction may have been missed.", "The remaining notes are on the crystal's structure and ground state.", "With spin–orbit coupling a gap in r²SCAN+rVV10 is usually too narrow, so it needn't be nearer the real one than the gap without."], "caution": "Some of these results are doubtful; see the notes after them.", "structure": {"cell": {"a": 6.397, "c": 12.844}, "sites": [["Zn", "2a", 0, 0, 0], ["In", "4d", 0, 0.5, 0.25], ["Sn", "2b", 0, 0, 0.5], ["Sb", "8i", 0.2374, 0.2374, 0.12]], "relaxed_in": "r²SCAN+rVV10", "starting_structure": "a calculated one, made by putting other elements into a structure from the Materials Project or the Crystallography Open Database and relaxing it with the learned potential PET-OMat", "slab": {"atoms": 24, "thickness_A": 19.3, "surface_cell": {"a": 6.4, "b": 6.4, "gamma": 90.0}}}, "values": {"surface_energy_J_per_m2": 0.74, "ionisation_energy_eV": 4.35, "electron_affinity_eV": 4.24, "ionisation_energy_hse06_eV": 4.45, "electron_affinity_hse06_eV": 4.04, "gap_at_face_eV": 0.11, "tensile_surface_stress_averaged_over_directions_N_per_m": 0.5, "outer_atoms_move_out_from_slab_middle_A": {"In": -1.36}}, "ground_state": {"method": "r²SCAN+rVV10", "program": "dft", "energy_above_hull_meV_per_atom": 5, "magnetic_order": "none"}, "notes_on_the_results": {"notes": ["Relaxing moves In atoms by up to 1.4 Å, so the values are of a face that has rearranged, and may no longer end as it was cut.", "The values leave out spin–orbit coupling, which takes the crystal's gap from 0.11 to 0.00 eV, and can move both band edges. If it inverts the bands, the real face may have states that cross the gap.", "Another cut of this face gives 0.73 J/m², as the mean of its two sides.", "Another cut of this face, which the learned potential puts about as low or lower, wasn't calculated to the end or failed a check.", "The remaining notes are on the crystal's structure and ground state.", "In r²SCAN+rVV10, a gap as narrow as this crystal's is often half the real one, or less."]}, "run_times": {"this_property": ["The learned potential PET-OMat, first guess at the structure, which DFT may not use (8 atoms): 11 s on 4 vCPUs (AMD EPYC).", "The learned potential PET-OMat, screening and relaxations of candidate slabs, 3 runs (at most 128 atoms): from 56 s (1 face) to 4.3 min (13 faces) on 16 vCPUs, summing to 6.4 min.", "r²SCAN+rVV10 single point, 23 runs: from 15 s (24 atoms, 9 k-points, cell with vacuum) to 4.0 min (48 atoms, 45 k-points, cell with vacuum) on 16 vCPUs (AMD EPYC), summing to 22 min.", "r²SCAN+rVV10 single point, 6 runs: from 16 s (8 atoms, 150 k-points) to 44 s (16 atoms, 60 k-points) on 4 vCPUs, summing to 2.6 min.", "r²SCAN+rVV10 relaxation in a fixed cell, 8 runs (cell with vacuum): from 17 s (16 atoms, 16 k-points, 5 steps) to 3.2 min (64 atoms, 8 k-points, 8 steps) on 16 vCPUs (AMD EPYC), summing to 9.9 min.", "r²SCAN+rVV10 single point with band energies, 4 runs (cell with vacuum): from 27 s (24 atoms, 25 k-points, bands at 16 k-points) to 2.9 min (64 atoms, 10 k-points, bands at 14 k-points) on 16 vCPUs (AMD EPYC), summing to 6.7 min.", "r²SCAN+rVV10 single point with band energies (8 atoms, 75 k-points, bands at 1 k-point): 10 s on 4 vCPUs (AMD EPYC).", "HSE06 single point with band energies, 2 runs (8 atoms, 75 k-points): 35 s (bands at 3 k-points) and 43 s (bands at 1 k-point) on 16 vCPUs.", "HSE06 single point, 3 runs (cell with vacuum): from 3.4 min (16 atoms, 9 k-points) to 32 min (32 atoms, 6 k-points) on 16 vCPUs (AMD EPYC), summing to 44 min.", "HSE06 single point (48 atoms, 6 k-points, cell with vacuum): 2.8 h on 32 vCPUs (AMD EPYC).", "Together these used 115 vCPU-hours.", "These runs were for 6 cuts of its faces together."]}}